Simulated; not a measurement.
{"formula": "Mg2HfO4", "space_group": "C2/m", "property": "point defect", "of": {"defect": "interstitial Hf"}, "method": {"name": "HSE06 supercell at one k-point, with the atoms held where r²SCAN left them after a search in PBEsol, and corrected for its size", "program": "VASP 6.6.1, with our DFT code for the band gap and the permittivities, and pydefect 0.10.1 for the correction"}, "notes": ["Charges from +4 to +2 were calculated, in a supercell of 63 atoms whose images lie 9.8 Å apart. There, at one mean-value k-point, away from Γ, VASP relaxed seven defect structures with PBEsol, and then, with r²SCAN, the best at each charge that the defect held. A relaxation stops, often at its first step in the second functional, once it is predicted to gain under 4 meV more in the first or 8 meV in the second, and that gain is counted. One that runs out of steps may have up to 50 meV left. The size correction (after Kumagai and Oba) uses a static permittivity of 5.6 to 19.1 by axis.", "Where Hf has a partly filled d or f shell, its levels are less sure, since its structures and spins come from semilocal functionals, and a hybrid too can misplace such a shell.", "Each charge's spin was chosen at a k-point that splits degenerate levels, and in PBEsol unless another came close there, so a higher one may be the true one. Only its likeliest places were calculated, so a lower one may have been missed. Only the nearest neighbours are listed, so longer bonds may be left out.", "The remaining notes are on the crystal's structure and ground state.", "The gap in r²SCAN is typically 20 to 30% too narrow, by our tests."], "caution": "Some of these results are doubtful; see the notes after them.", "values": {"host_band_gap_eV": 5.49, "stable_charges": null, "transition_levels": [{"charges": "+4/+3", "above_valence_band_eV": 3.76, "below_conduction_band_eV": 1.72}, {"charges": "+3/+2", "above_valence_band_eV": 4.59, "below_conduction_band_eV": 0.89}, {"charges": "+2/+1", "above_valence_band_eV": null, "below_conduction_band_eV": null}, {"charges": "+1/0", "above_valence_band_eV": null, "below_conduction_band_eV": null}]}, "structure": {"cell": {"a": 10.979, "b": 3.302, "c": 5.133, "beta": 106.39}, "sites": [["Mg", "4i", 0.3538, 0, 0.4777], ["Hf", "2a", 0, 0, 0], ["O", "4i", 0.1628, 0, 0.3217], ["O", "4i", 0.4478, 0, 0.2057]], "relaxed_in": "r²SCAN", "starting_structure": "a calculated one from the Alexandria database"}, "ground_state": {"method": "r²SCAN", "program": "our DFT code", "energy_above_hull_meV_per_atom": 90, "magnetic_order": "none"}, "notes_on_the_results": {"notes": ["VASP then ran HSE06 on three of the defect's structures and on the perfect cell, with the atoms held. Those are the states that were stable in r²SCAN or might become so, with any other spin that lay lowest in PBEsol but that neither of the two could hold, and the hybrid hasn't tested any other charge. The valence-band top is the perfect cell's highest level, moved by r²SCAN's step from its k-point to the true top, and the gap of 5.5 eV is HSE06's by our DFT code. These values leave out spin–orbit coupling, which hardly changes the ground state's gap.", "As the Fermi level rises through the gap, the defect's charge seems to go from +4 to +3, then +2, then +1, then 0. (+4/+3) lies 3.76 eV above the valence-band top and 1.72 eV below the conduction-band bottom. (+3/+2) lies 4.59 eV above the valence-band top and 0.89 eV below the conduction-band bottom. (+2/+1) isn't settled: at a charge of +1, its electron might trap itself in so polar a crystal, and no distortion that would trap it was calculated. (+1/0) isn't settled: at a charge of +1, its electron might trap itself in so polar a crystal, and no distortion that would trap it was calculated. It isn't known whether the defect can turn negative.", "Counting from the valence-band top, the study from r²SCAN's energies, in the same gap, has (+4/+3) at 3.76 eV; (+3/+2) at 4.61 eV; (+2/+1) not settled; (+1/0) not settled. Not all of that study's levels are settled.", "At a charge of +4, it has 6 O at 2.04 to 2.17 Å. At a charge of +3, with one unpaired electron and 88% of the atoms' spin on two Hf, it has 6 O at 2.11 to 2.26 Å. At a charge of +2, it has 6 O at 2.19 to 2.34 Å.", "HSE06 often makes so wide a gap too narrow, by a few tenths of an eV or, in the widest, by over 2 eV, so levels may lie further from one edge or both than is given, and one just inside the true gap may be missed."], "on_the_method": {"known_error": "This sort of defect wasn't checked systematically, but donors' levels deeper than 0.1 eV were 0.3 eV from measured ones on average, and anion vacancies' 0.5 eV."}}, "run_times": {"this_property": ["Our DFT code, r²SCAN single point (7 atoms, 120 k-points): 6 s on 4 vCPUs (AMD EPYC).", "Our DFT code, HSE06 single point with band energies (7 atoms, 72 k-points, bands at 1 k-point): 24 s on 16 vCPUs (AMD EPYC).", "Our DFT code, r²SCAN single point with band energies (7 atoms, 225 k-points, bands at 4 k-points): 8 s on 4 vCPUs (AMD EPYC).", "Our DFT code, r²SCAN DFPT Γ-point phonons, permittivity and Born charges with their ground state (7 atoms, 120 k-points, further k-points of its own for the field's response): 14 s on 16 vCPUs (AMD EPYC).", "pydefect, finite-size charge corrections, 13 runs: 2 to 4 s each on 4 vCPUs (AMD EPYC), summing to 37 s.", "Its runs, timed or not, include those on the perfect crystal, and the semilocal search for the defect's structures."]}}